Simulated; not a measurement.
{"formula": "Nb3Sb", "space_group": "Pm-3n", "property": "surface energy and work function", "of": {"face": "(1 1 0)", "termination": "half a plane of Sb, with Nb at 0.93 Å beneath it as cut"}, "method": {"name": "r²SCAN on a slab", "program": "dft", "known_error": "In our r²SCAN tests, work functions were 0.2 eV too low on average and up to 0.7 (37 faces of 16 crystals), and five elements' mean surface energies within 21% of measurement; compounds' are untested."}, "notes": ["The surface stress is rough: in our test on one face of a metal, it went from 0.8 to 1.9 N/m with the mesh and the thickness.", "The cut leaves half of one plane on each side, and a face that ends in a whole plane can have very different values.", "The slab is bare and stoichiometric. A learned potential (PET-OMat) chose its cut and starting positions, from which r²SCAN relaxed it. A reconstruction may have been missed, and no other thickness was tried.", "The values leave out spin–orbit coupling."], "values": {"surface_energy_J_per_m2": 2.08, "work_function_eV": 4.31, "tensile_surface_stress_averaged_over_directions_N_per_m": 2.7, "outer_atoms_move_out_from_slab_middle_A": {"Sb": -0.04}}, "structure": {"cell": {"a": 5.281}, "sites": [["Nb", "6c", 0.25, 0, 0.5], ["Sb", "2a", 0, 0, 0]], "relaxed_in": "r²SCAN", "starting_structure": "a measured one from the Crystallography Open Database", "slab": {"atoms": 24, "thickness_A": 11.2, "surface_cell": {"a": 5.28, "b": 7.47, "gamma": 90.0}}}, "ground_state": {"method": "r²SCAN", "program": "dft", "energy_above_hull_meV_per_atom": 0, "magnetic_order": "none"}, "notes_on_the_results": {"notes": ["The cut breaks 30.4 Nb–Sb (2.95 Å) and 25.4 Nb–Nb (2.64 to 3.23 Å) bonds per nm², for the two new faces together.", "Another cut of this face gives 2.07 J/m², as the mean of its two sides."]}, "run_times": {"this_property": ["The learned potential PET-OMat, first guess at the structure, which DFT may not use (8 atoms): 12 s on 4 vCPUs (AMD EPYC).", "The learned potential PET-OMat, screening and relaxations of candidate slabs, 3 runs (at most 112 atoms): from 48 s (1 face) to 2.1 min (8 faces) on 16 vCPUs (AMD EPYC), summing to 3.8 min.", "r²SCAN relaxation in a fixed cell, 5 runs (cell with vacuum): from 28 s (24 atoms, 35 k-points, 5 steps) to 58 s (40 atoms, 20 k-points, 7 steps) on 16 vCPUs (AMD EPYC), summing to 3.4 min.", "r²SCAN single point, 6 runs: from 18 s (16 atoms, 832 k-points) to 73 s (40 atoms, 48 k-points, cell with vacuum) on 16 vCPUs (AMD EPYC), summing to 4.6 min.", "r²SCAN single point, 3 runs (8 atoms): from 21 s (1,573 k-points) to 84 s (1,488 k-points) on 4 vCPUs (AMD EPYC), summing to 2.6 min.", "Together these used 3.3 vCPU-hours.", "These runs were for 5 cuts of its faces together."]}}